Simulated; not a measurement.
{"formula": "C10H10Br4Cl2CuN2", "space_group": "C2/c", "property": "effective masses", "method": {"name": "r²SCAN+rVV10 without spin–orbit coupling or phonons, as the bare bands' conductivity masses, averaged over each edge's carriers at 300 K", "program": "The DFT code and BoltzTraP2 26.3.1"}, "notes": ["A carrier's mass is the harmonic mean over directions.", "The distance to the next band is the least at one k-point, among the states within 0.1 eV of the edge.", "The moments are held in their order, which a real crystal may have lost at 300 K. Another order, even of nearly the same energy, can halve or double a heavy mass.", "Values are capped at 50 mₑ. A heavier mass is only rough, and the interpolation's noise can make it far too light.", "Coordinates of k are in the reciprocal axes of the conventional cell.", "The remaining notes are on the crystal's structure and ground state.", "r²SCAN binds monovalent Cu in halides too weakly against divalent Cu and the metal, by 0.3 to 0.5 eV for each Cu atom in our tests against measurement. So it makes the real CuCl, CuBr and CuI unstable, and halides with less Cu too stable.", "Without a U, the gap in r²SCAN+rVV10 of a compound with moments on an open d shell can be several times too narrow.", "r²SCAN+rVV10 can choose the wrong magnetic order, or give one to a crystal that really has none."], "caution": "Some of these results are doubtful; see the notes after them.", "values": {"electron_mass_mₑ": "over 50", "electron_masses_by_direction_mₑ": {"along b": "over 50", "at 6° from a": "over 50", "at 6° from the normal to the ab plane": "over 50"}, "electron_density_of_states_mass_mₑ": 16, "effective_density_of_conduction_states_at_300_K_per_cm3": 1.5e+21, "conduction_bottom_at": "near k = (0.94, 0.39, −0.5)", "distance_to_the_next_conduction_band_of_its_spin_eV": 1.66, "hole_mass_mₑ": 22, "hole_masses_by_direction_mₑ": {"along b": 7.4, "at 2° from a": "over 50", "at 2° from the normal to the ab plane": "over 50"}, "hole_density_of_states_mass_mₑ": 12, "effective_density_of_valence_states_at_300_K_per_cm3": 1e+21, "valence_top_at": "Γ", "distance_to_the_next_valence_band_of_its_spin_eV": 0.0}, "structure": {"cell": {"a": 16.899, "b": 7.437, "c": 13.594, "beta": 99.36}, "sites": [["N", "8f", 0.101, 0.2012, 0.1141], ["H", "8f", 0.0131, 0.2269, 0.9897], ["H", "8f", 0.063, 0.2552, 0.1579], ["H", "8f", 0.0996, 0.0854, 0.877], ["H", "8f", 0.1904, 0.1748, 0.236], ["H", "8f", 0.2143, 0.467, 0.8662], ["Cu", "4e", 0, 0.5542, 0.25], ["C", "8f", 0.0734, 0.1798, 0.0165], ["C", "8f", 0.1213, 0.1013, 0.9559], ["C", "8f", 0.1747, 0.1505, 0.1568], ["C", "8f", 0.1983, 0.0475, 0.9988], ["C", "8f", 0.2258, 0.0728, 0.1], ["Br", "8f", 0.0812, 0.3401, 0.3523], ["Br", "8f", 0.0978, 0.255, 0.6986], ["Cl", "8f", 0.2389, 0.4524, 0.5738]], "relaxed_in": "r²SCAN+rVV10", "starting_structure": "a measured one from the Crystallography Open Database"}, "ground_state": {"method": "r²SCAN+rVV10", "program": "dft", "energy_above_hull_meV_per_atom": 201, "magnetic_order": "antiferromagnetic"}, "notes_on_the_results": {"notes": ["Electrons, whose edge lies at a point near k = (0.94, 0.39, −0.5): 120 mₑ along b, 280 at 6° from a and 610 at 6° from the normal to the ab plane, with a harmonic mean of 220. Their density-of-states mass, with all bands and valleys, is 15.6 mₑ. At the edge's own wavevector, the next band of its spin lies 1.72 eV higher. Among the states within 0.1 eV of the edge, that vertical distance falls to about 1.66 eV.", "Holes, whose edge lies at Γ: 7.43 mₑ along b, 710 at 2° from a and 3600 at 2° from the normal to the ab plane, with a harmonic mean of 22.0. Their density-of-states mass, with all bands and valleys, is 11.7 mₑ. At the edge's own wavevector, the next band of its spin lies 0.05 eV lower. Among the states within 0.1 eV of the edge, that vertical distance falls to zero.", "The gap of these bands, 0.79 eV, is well under HSE06's, 2.23, but HSE06 can overstate the gaps of such compounds, so either may be the nearer.", "The remaining notes are on the crystal's structure and ground state.", "Its volume ends 5% smaller than in the measured structure from which it began. The calculation leaves out thermal and zero-point expansion."], "on_the_method": {"known_error": "We have no test on magnets or on crystals of molecules or on bands as narrow as its electrons' and holes', whose masses depend strongly on the functional, and whose real carriers often hop as small polarons."}}, "run_times": {"this_property": ["r²SCAN+rVV10 single point with band energies, 5 runs (58 atoms, 60 k-points, spin-polarised): from 36 s (bands at 2 k-points) to 19 min (bands at 320 k-points) on 16 vCPUs, summing to 37 min.", "BoltzTraP2, band interpolation and Boltzmann transport (58 atoms, 14 bands, 45 irreducible k-points): 3 s on 4 vCPUs (Intel Xeon).", "Together these used 9.9 vCPU-hours."]}}